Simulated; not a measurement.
{"formula": "CsBaSb", "space_group": "P6_3/mmc", "property": "orbital make-up of the electronic states", "method": {"name": "r²SCAN+rVV10, with Löwdin's projections of the states", "program": "our DFT code", "known_error": "In our tests on 61 crystals, our DFT code and VASP agreed within 0.05 eV on a centre and 1 point on a share nine times in ten, but another choice of orbitals often changes a share by 10 to 60% of itself, and typically moves a centre by 0.1 eV, or by 0.3 for an early metal's d and 0.7 for a metal's p."}, "notes": ["Our DFT code projects the states on free atoms' orbitals, made orthogonal by Löwdin's method, and our own script averages over energy, so counts and shares are approximate.", "A shell's centre is the mean energy of the middle 80% of its filled states, over all its element's atoms, and its marks are the means around their 10% and 90% points. Its count includes its share of the bonds, so a formally empty shell has one too.", "Energies are from the valence-band top, and states are counted down to −17 eV. A shell may have gaps between its marks, so its centre is a mean and needn't be a level. Weight in a distant band can pull a mark far out, and the centre too.", "The shares of the highest filled and the lowest empty state are means over any states that are degenerate with them. Those within 0.3 eV can differ, since a flatter band nearby can outweigh that state.", "The rest of the states lies in shells that aren't named, such as most elements' outer s, or in no orbital, as between the atoms. Most metals' empty p shells aren't projected on, so their neighbours' counts and shares take in part of that weight.", "The empty d shell of Ba is projected on for the shares, and not for the counts.", "The empty d shell of Cs isn't projected on, so the other atoms' shares take in part of that weight.", "The d shell of Ba is wide enough to take in part of the neighbours' states, so its weight in the filled states can be too high.", "These states are calculated without spin–orbit coupling, which would split Ba 5p, Cs 5p and Sb 5p.", "The remaining notes are on the crystal's structure and ground state.", "Without spin–orbit coupling, a narrow gap in r²SCAN+rVV10 of a compound of Sb, Te, Hg or Tl can be too wide as well as too narrow."], "values": {"filled_shells": {"Cs 5p": {"electrons_per_atom": 6.0, "centre_eV": -10.32, "lower_mark_eV": -10.9, "upper_mark_eV": -9.9}, "Ba 5p": {"electrons_per_atom": 6.0, "centre_eV": -14.18, "lower_mark_eV": -14.3, "upper_mark_eV": -14.1}, "Sb 5s": {"electrons_per_atom": 1.8, "centre_eV": -7.99, "lower_mark_eV": -8.4, "upper_mark_eV": -7.9}, "Sb 5p": {"electrons_per_atom": 4.9, "centre_eV": -1.25, "lower_mark_eV": -1.8, "upper_mark_eV": -0.8}}, "shares_within_0.3_eV_of_the_valence_band_top_percent": {"Sb 5p": 85, "Ba 5d": 10, "the rest": 4}, "shares_within_0.3_eV_of_the_conduction_band_bottom_percent": {"Ba 5d": 73, "Sb 5p": 3, "the rest": 24}, "shares_of_the_highest_filled_state_percent": {"Sb 5p": 97, "the rest": 3}, "shares_of_the_lowest_empty_state_percent": {"Ba 5d": 90, "the rest": 10}}, "structure": {"cell": {"a": 6.172, "c": 7.514}, "sites": [["Cs", "2a", 0, 0, 0], ["Ba", "2c", "1/3", "2/3", 0.25], ["Sb", "2d", "1/3", "2/3", 0.75]], "relaxed_in": "r²SCAN+rVV10", "starting_structure": "a calculated one from the Alexandria database"}, "ground_state": {"method": "r²SCAN+rVV10", "program": "our DFT code", "energy_above_hull_meV_per_atom": 0, "magnetic_order": "none"}, "notes_on_the_results": {"notes": ["The highest energy at which Cs 5p holds most of the states is −9.61 eV, and the next band begins 1.20 eV above that. The highest energy at which Ba 5p holds most of the states is −14.01 eV, and the next band begins 2.65 eV above that."]}, "run_times": {"this_property": ["Our DFT code, r²SCAN+rVV10 single point with density of states, 2 runs (6 atoms, 144 k-points, 968-point k-mesh for the density of states): 13 to 16 s each on 16 vCPUs (Intel Xeon).", "Of these, the runs added for the analysis of the shells (methods run: r²SCAN+rVV10) used 3.5 vCPU-minutes.", "Of these, the runs added for the analysis of the band edges (methods run: r²SCAN+rVV10) used 4.3 vCPU-minutes.", "A calculation may also rest on runs that weren't added for it."]}}